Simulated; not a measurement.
{"formula": "Pd6BP", "space_group": "R-3", "property": "relaxed structure and formation energy", "method": {"name": "r²SCAN", "program": "dft", "known_error": "On alloys and other crystals with few anions or none in our tests, it missed measured formation enthalpies by 0.05 eV per atom and volumes by 1.5% on average. Its competing phases and elements may have used any of our builds. Put on one zero, their energies agreed within 0.13 meV per atom in nine of ten, but about one magnetic run in fifty ended in another state."}, "notes": ["A learned potential took the relaxation's first steps, and DFT finished it. No distortion of lower symmetry was looked for, except any that an order of spins or orbitals brings, so the crystal may be unstable against one.", "The hull is built from a list of measured and predicted phases of these elements, in the same method. Most of those were relaxed by a learned potential and then loosely by DFT, which in a few left the potential's cell as it was.", "In our tests the cohesive energies of 22 transition metals missed by 0.4 eV per atom on average, and a compound carries its elements' errors in proportion.", "The states at the Fermi level are averaged over about 0.1 eV.", "Our list of phases has no other structure of this formula, so none was compared."], "values": {"formation_energy_eV_per_atom": -0.354, "energy_above_hull_meV_per_atom": 34, "cohesive_energy_eV_per_atom": 4.63, "band_gap_eV": 0.0, "states_at_fermi_level_per_eV_per_atom": 0.47, "unenhanced_sommerfeld_coefficient_mJ_per_K2_per_mol_of_atoms": 1.1, "density_g_per_cm3": 9.8, "volume_Å3_per_atom": 14.4, "magnetic_order": "none", "dimensions_of_bonding": 3, "is_polar": false, "nearest_neighbours_Å": {"Pd–B": 2.09, "Pd–P": 2.28}, "neighbours": {"Pd": "1 B at 2.09 Å, 1 P at 2.28 Å (B–Pd–P 125°) and 10 Pd at 2.83 to 3.10 Å", "B": "6 Pd at 2.09 Å [BPd₆ octahedron]", "P": "6 Pd at 2.28 Å [PPd₆ octahedron, angles 86 to 94°]"}, "lowest_mixture_of_other_formulas": [{"formula": "Pd3B", "space_group": "Pnma", "share_of_atoms": 0.5, "formation_energy_eV_per_atom": -0.266, "structure_is_from": "the Materials Project"}, {"formula": "Pd3P", "space_group": "Pnma", "share_of_atoms": 0.5, "formation_energy_eV_per_atom": -0.509, "structure_is_from": "the Materials Project"}], "energy_above_that_mixture_meV_per_atom": 34}, "structure": {"cell": {"a": 5.312, "c": 14.143}, "sites": [["Pd", "18f", 0.0122, 0.3691, 0.4141], ["B", "3a", 0, 0, 0], ["P", "3b", 0, 0, 0.5]], "relaxed_in": "r²SCAN", "before_relaxation": {"source": "a calculated one from the Alexandria database", "space_group": "R-3", "cell": {"a": 5.355, "c": 14.278}, "sites": [["Pd", "18f", 0.0118, 0.3689, 0.4143], ["B", "3a", 0, 0, 0], ["P", "3b", 0, 0, 0.5]]}}, "notes_on_the_results": {"notes": ["The formation energy is relative to fcc Pd (ferromagnetic in r²SCAN, unlike the real metal; the moments lower that metal by about 10 meV per Pd atom), α-rhombohedral B and black P (measured enthalpies usually start from red P or else from white P, which lies higher).", "No lower state came from starting with parallel spins."]}, "run_times": {"relaxation_and_ground_state": ["The learned potential PET-MAD, first guess at the structure, which DFT may not use (8 atoms): 9 s on 4 vCPUs (AMD EPYC).", "r²SCAN single point, 5 runs (8 atoms): from 8 s (320 k-points, light settings) to 18 s (800 k-points) on 4 vCPUs (AMD EPYC), summing to 61 s.", "r²SCAN relaxation (8 atoms, 7×7×7 k-mesh, 7 steps): 10 s on 16 vCPUs (AMD EPYC).", "r²SCAN single point with band energies (8 atoms, 432 k-points, bands at 350 k-points): 11 s on 16 vCPUs (AMD EPYC).", "Together these used 10 vCPU-minutes."]}}